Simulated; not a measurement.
{"formula": "LaCO", "space_group": "C2/m", "property": "electronic permittivity and Born charges", "method": {"name": "HSE06 perturbation theory, with the ions held, on the structure from r²SCAN", "program": "dft", "known_error": "In our tests of HSE06 on 19 crystals without moments, the electronic permittivity was typically 2% from the measured one, and at worst 35% too low."}, "notes": ["The indices and the reflectance, at normal incidence, hold well below the gap and above the vibrations, and the polarisability is by Clausius and Mossotti's relation. A single permittivity is a mean over directions, and the single index and the reflectance follow from the mean electronic permittivity. The principal indices are listed lowest first, and the birefringence is their spread.", "Tensors have x along a and y in the plane of a and b, and a Born tensor is that of the atom at its site's listed position, with a row for each direction of the field.", "The structure's stability wasn't tested in HSE06.", "The remaining notes are on the crystal's structure and ground state.", "The gap in r²SCAN is typically 20 to 30% too narrow, by our tests."], "structure": {"cell": {"a": 7.087, "b": 4.003, "c": 7.351, "beta": 95.47}, "sites": [["La", "4i", 0.184, 0, 0.2077], ["C", "4i", 0.4594, 0, 0.5718], ["O", "4i", 0.1524, 0, 0.8794]], "relaxed_in": "r²SCAN", "starting_structure": "a calculated one from the Materials Project"}, "values": {"electronic_permittivity": 4.09, "refractive_index": 2.02, "principal_refractive_indices": [1.967, 1.994, 2.102], "birefringence": 0.134, "reflectance_below_the_gap": 0.114, "electronic_polarisability_Å3_per_formula_unit": 6.28, "electronic_permittivity_tensor": [[4.07, 0, -0.18], [0, 3.87, 0], [-0.18, 0, 4.32]], "born_charges_e": [{"site": "La", "mean": 3.95, "tensor": [[4.0, 0, -0.08], [0, 3.91, 0], [0.01, 0, 3.95]]}, {"site": "C", "mean": -1.24, "tensor": [[-1.22, 0, -0.01], [0, -1.23, 0], [0.02, 0, -1.28]]}, {"site": "O", "mean": -2.71, "tensor": [[-2.78, 0, 0.09], [0, -2.68, 0], [-0.04, 0, -2.66]]}]}, "ground_state": {"method": "r²SCAN", "program": "dft", "energy_above_hull_meV_per_atom": 34, "magnetic_order": "none"}, "run_times": {"this_property": ["HSE06 single point (6 atoms, 24 k-points): 7 s on 16 vCPUs (AMD EPYC).", "HSE06 DFPT permittivity and Born charges with their ground state (6 atoms, 24 k-points, 320-point k-mesh for the field's response in a reduced basis, 384-point k-mesh for the sum of the electric susceptibility, 18-point k-mesh for the exact exchange in that response): 9.6 min on 32 vCPUs (AMD EPYC).", "Together these used 5.1 vCPU-hours."]}}